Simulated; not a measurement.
{"formula": "Li6CaI8", "space_group": "Fm-3m", "property": "relaxed structure and formation energy", "method": {"name": "r²SCAN+rVV10", "program": "our DFT code"}, "notes": ["A learned potential took the relaxation's first steps, and DFT finished it. No distortion of lower symmetry was looked for, except any that an order of spins or orbitals brings, so the crystal may be unstable against one.", "The values with spin–orbit coupling rest on a further run, with no atom moved. All the others leave it out. In our tests on six compounds, our DFT code and VASP differed by 0.01 eV per atom on average in the coupling's effect on the formation energy.", "The hull is built from a list of measured and predicted phases of these elements, in the same method. Most of those were relaxed by a learned potential and then loosely by DFT, which in a few left the potential's cell as it was.", "A label such as I1 counts that element's sites, in the structure's order.", "The formation energy is relative to bcc Li, fcc Ca and solid I₂.", "Our list of phases has no other structure of this formula, so none was compared.", "The gap of a halide in r²SCAN+rVV10 is typically 25 to 35% too narrow, by our tests.", "With spin–orbit coupling a gap in r²SCAN+rVV10 is usually too narrow, so it needn't be nearer the real one than the gap without."], "values": {"formation_energy_eV_per_atom": -1.454, "energy_above_hull_meV_per_atom": 8, "cohesive_energy_eV_per_atom": 3.03, "band_gap_eV": 4.74, "gap_is_direct": true, "least_direct_gap_eV": 4.74, "density_g_per_cm3": 4.16, "volume_Å3_per_atom": 29.22, "magnetic_order": "none", "formation_energy_with_spin_orbit_eV_per_atom": -1.439, "band_gap_with_spin_orbit_eV": 4.39, "least_direct_gap_with_spin_orbit_eV": 4.39, "dimensions_of_bonding": 3, "is_polar": false, "nearest_neighbours_Å": {"Li–I": 3.01, "Ca–I": 3.08}, "neighbours": {"Li": "6 I (2 at 3.01 and 4 at 3.02 Å) [LiI₆ octahedron]", "Ca": "6 I at 3.08 Å [CaI₆ octahedron]", "I1": "6 Li at 3.01 Å", "I2": "4 Li at 3.02 Å and 1 Ca at 3.08 Å"}, "lowest_mixture_of_other_formulas": [{"formula": "LiI", "space_group": "Fm-3m", "share_of_atoms": 0.8, "formation_energy_eV_per_atom": -1.365, "structure_is_from": "the Materials Project"}, {"formula": "CaI2", "space_group": "P-3m1", "share_of_atoms": 0.2, "formation_energy_eV_per_atom": -1.849, "structure_is_from": "the Materials Project"}], "energy_above_that_mixture_meV_per_atom": 8}, "structure": {"cell": {"a": 12.057}, "sites": [["Li", "24d", 0, 0.25, 0.25], ["Ca", "4a", 0, 0, 0], ["I", "8c", 0.25, 0.25, 0.25], ["I", "24e", 0.2553, 0, 0]], "relaxed_in": "r²SCAN+rVV10", "before_relaxation": {"source": "a calculated one from the Alexandria database", "space_group": "Fm-3m", "cell": {"a": 12.193}, "sites": [["Li", "24d", 0, 0.25, 0.25], ["Ca", "4a", 0, 0, 0], ["I", "8c", 0.25, 0.25, 0.25], ["I", "24e", 0.254, 0, 0]]}}, "notes_on_the_results": {"notes": ["Through its 6 I, Li shares edges with 8 Li and 2 Ca, and corners with 6 Li (Li–I–Li 178 to 180°). Through its 6 I, Ca shares edges with 12 Li.", "No moments survive from a start with parallel spins.", "The band gap is direct, at Γ."], "on_the_method": {"known_error": "On compounds with a large volume per atom in our tests, it missed measured formation enthalpies by 0.06 eV per atom and volumes by 1.7% on average. Its competing phases and elements may have used any of our builds. Put on one zero, their energies agreed within 0.13 meV per atom in nine of ten, but about one magnetic run in fifty ended in another state."}}, "run_times": {"relaxation_and_ground_state": ["The learned potential PET-MAD, first guess at the structure, which DFT may not use (15 atoms): 11 s on 4 vCPUs (Intel Xeon).", "Our DFT code, r²SCAN+rVV10 single point, 3 runs (15 atoms): from 4 s (16 k-points) to 12 s (5×5×5 k-mesh) on 4 vCPUs, summing to 23 s.", "Our DFT code, r²SCAN+rVV10 relaxation (15 atoms, 3×3×3 k-mesh, 5 steps): 7 s on 4 vCPUs (AMD EPYC).", "Our DFT code, r²SCAN+rVV10 single point with band energies (15 atoms, 3×3×3 k-mesh, bands at 22 k-points): 12 s on 16 vCPUs (Intel Xeon).", "Our DFT code, r²SCAN+rVV10 single point with band energies (15 atoms, 3×3×3 k-mesh, bands at 2 k-points): 8 s on 4 vCPUs (Intel Xeon).", "Our DFT code, r²SCAN+rVV10+SOC single point with band energies, 2 runs (15 atoms, 16 k-points): 8 s (bands at 8 k-points) and 12 s (with a search for the band edges over many further k-points) on 16 vCPUs.", "Together these used 12 vCPU-minutes."]}}